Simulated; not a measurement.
{"formula": "C6H5FN2O2", "space_group": "P2_1/c", "property": "band gap", "method": {"name": "HSE06, without phonons or spin–orbit coupling, but for the values that name the coupling", "program": "dft", "known_error": ""}, "structure": {"cell": {"a": 5.522, "b": 15.287, "c": 6.991, "beta": 94.53}, "sites": [["C", "4e", 0.0191, 0.1825, 0.3194], ["C", "4e", 0.0319, 0.1626, 0.8206], ["C", "4e", 0.1438, 0.2417, 0.8707], ["C", "4e", 0.1986, 0.6599, 0.7796], ["C", "4e", 0.2127, 0.6898, 0.2728], ["C", "4e", 0.3242, 0.5767, 0.8469], ["H", "4e", 0.0989, 0.1191, 0.3511], ["H", "4e", 0.2233, 0.5432, 0.9534], ["H", "4e", 0.3217, 0.243, 0.9483], ["H", "4e", 0.3185, 0.6317, 0.3109], ["H", "4e", 0.348, 0.5317, 0.7283], ["O", "4e", 0.0859, 0.0135, 0.8065], ["O", "4e", 0.3371, 0.0885, 0.9946], ["N", "4e", 0.1608, 0.0831, 0.8774], ["N", "4e", 0.3184, 0.734, 0.8215], ["F", "4e", 0.4469, 0.0966, 0.5661]], "relaxed_in": "r²SCAN+rVV10", "starting_structure": "a measured one from the Crystallography Open Database"}, "values": {"band_gap_eV": 3.53, "gap_type": "direct", "valence_top_at": "Γ", "conduction_bottom_at": "Γ", "least_direct_gap_eV": 3.53, "band_gap_with_spin_orbit_eV": 3.53}, "ground_state": {"method": "r²SCAN+rVV10", "program": "dft", "energy_above_hull_meV_per_atom": 478, "band_gap_eV": 2.69, "magnetic_order": "none"}, "notes_on_the_results": {"notes": ["Spin–orbit coupling doesn't change the gap in r²SCAN on this structure, and so is taken not to change HSE06's.", "The remaining notes are on the crystal's structure and ground state.", "Its volume ends 6% smaller than in the measured structure from which it began. The calculation leaves out thermal and zero-point expansion."]}, "run_times": {"this_property": ["HSE06 single point with band energies (64 atoms, 16 k-points, bands at 4 k-points): 37 s on 32 vCPUs (Intel Xeon).", "r²SCAN single point, 2 runs (64 atoms): 13 s (16 k-points) and 26 s (72 k-points) on 16 vCPUs (Intel Xeon).", "r²SCAN single point with band energies, 2 runs (64 atoms, 16 k-points): 8 s (bands at 10 k-points) and 38 s (bands at 55 k-points) on 16 vCPUs.", "r²SCAN+SOC single point with band energies (64 atoms, 16 k-points, with a search for the band edges over many further k-points): 48 s on 16 vCPUs (Intel Xeon).", "Together these used 55 vCPU-minutes.", "Of these, the runs added for a study of the band edges with spin–orbit coupling (methods run: r²SCAN, r²SCAN+SOC) used 35 vCPU-minutes.", "A calculation may also rest on runs that weren't added for it."]}}